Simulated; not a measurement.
{"formula": "CuAuSi2", "space_group": "P2/m", "property": "Mössbauer parameters", "of": {"nucleus": "197Au"}, "method": {"name": "r²SCAN", "program": "dft", "known_error": "Those of linear gold(I) were 11 to 38% too small, and those of square-planar gold(III) up to 1.9 mm/s off, most of all where the measured one is near zero."}, "notes": ["Spin–orbit coupling is left out, which can move the gradients at and beside Au. In our tests it moved some heavy elements' by next to nothing, and Bi's in Bi₂Se₃ by over half.", "The line was fitted to shifts from −1.47 to +2.45 mm/s, so one outside that range may be further off."], "values": {"sites": {"Au": {"isomer_shift_mm_per_s": null, "quadrupole_splitting_mm_per_s": 4.91, "Vzz_1e21_V_per_m2": 46.2, "asymmetry": 0.13, "Vzz_axis": "at 82° to its shortest bond (to Si)"}}}, "structure": {"cell": {"a": 3.913, "b": 4.099, "c": 4.448, "beta": 105.36}, "sites": [["Cu", "1a", 0, 0, 0], ["Au", "1g", 0.5, 0, 0.5], ["Si", "2n", 0.313, 0.5, 0.1676]], "relaxed_in": "r²SCAN", "starting_structure": "a calculated one from the Alexandria database"}, "ground_state": {"method": "r²SCAN", "program": "dft", "energy_above_hull_meV_per_atom": 48, "magnetic_order": "none"}, "notes_on_the_results": {"notes": ["The parameters are for atoms at rest. Velocities are for the γ ray of 77.3 keV. The splitting has the sign of eQVzz, for the ground level's tabulated quadrupole moment Q of +547 mb (Stone, IAEA, INDC(NDS)-0833, 2021).", "At Au the isomer shift comes out as +3.67 mm/s.", "By Löwdin's projections in the DFT code, Au's d orbitals hold 9.59 electrons, and dxy + dx²−y² − (dxz + dyz)/2 − dz² is −0.21, with z along the axis of Vzz. These counts move charge from anions to cations, so they compare only between sites with like neighbours, and to about 0.03 electron. A positive imbalance makes Vzz more positive, but uneven p orbitals, which aren't counted, often outweigh it.", "The isomer shift is against a source in Pt, from the density at the nucleus by a straight line that is fitted to the measured shifts of 12 sites. It misses those by nearly a fifth of their range, so the shift isn't given as a value."]}, "run_times": {"this_property": ["r²SCAN single point with electric field gradients (4 atoms, 14,960 k-points): 91 s on 16 vCPUs (Intel Xeon).", "r²SCAN single point with electric field gradients on a coarser k-mesh as a check (4 atoms, 5,544 k-points): 37 s on 4 vCPUs (Intel Xeon).", "r²SCAN single point (4 atoms, 2,912 k-points): 13 s on 16 vCPUs (AMD EPYC).", "Together these used 30 vCPU-minutes."]}}